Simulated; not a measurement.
{"formula": "Pb4(BO3)2(SO4)", "space_group": "P2_1/c", "property": "an insulator's optical gap, which is its quasiparticle gap less the exciton's binding", "method": {"name": "G₀W₀ with the Bethe–Salpeter equation, starting from the crystal as relaxed in r²SCAN", "program": "dft", "as_run": ["Optical gap by G₀W₀ and the Bethe–Salpeter equation, in the DFT code, from r²SCAN's states on its structure from r²SCAN. Spin–orbit coupling, phonons and the ions' screening are left out."], "by_quantity": ["optical gap: G₀W₀ and the Bethe–Salpeter equation, for the lowest exciton, which may be dark or indirect; estimated for the indirect exciton, with the direct one at 4.64 eV"], "in_general": "The lowest singlet exciton's binding energy is taken off G₀W₀'s gap from r²SCAN, which copper can make 1 eV too low. Spin–orbit coupling, phonons and the ions' screening are left out. The result missed 45 measured optical gaps above 3 eV by 0.4 eV on average, against HSE06's 0.8. It was 0.3 eV too high in d⁰ and f⁰ oxides under 5 eV, probably partly because our basis is incomplete, and averaged 0.3 too low above 5 eV. The DFT code calculates the quasiparticle levels and solves the equation. Our own scripts extrapolate both in k-points and basis, subtract the binding from the gap, and use the Wannier–Mott formula for an exciton that is too wide.", "caveats": ["No parameter was fitted to measurement, but r²SCAN is G₀W₀'s usual start here because it came nearest to measured gaps in tests, which may have included this crystal."]}, "notes": ["Optical gap by G₀W₀ and the Bethe–Salpeter equation, in the DFT code, from r²SCAN's states on its structure from r²SCAN. Spin–orbit coupling, phonons and the ions' screening are left out."], "structure": {"cell": {"a": 6.983, "b": 15.913, "c": 9.572, "beta": 109.64}, "sites": [["Pb", "4e", 0.0023, 0.1816, 0.4241], ["Pb", "4e", 0.138, 0.062, 0.7944], ["Pb", "4e", 0.35, 0.0682, 0.2014], ["Pb", "4e", 0.4535, 0.6718, 0.9118], ["B", "4e", 0.2044, 0.2447, 0.2267], ["B", "4e", 0.267, 0.5025, 1.0003], ["S", "4e", 0.289, 0.6326, 0.5109], ["O", "4e", 0.0594, 0.2015, 0.7439], ["O", "4e", 0.0925, 0.5961, 0.5051], ["O", "4e", 0.1819, 0.5095, 0.8475], ["O", "4e", 0.2316, 0.0676, 0.5736], ["O", "4e", 0.257, 0.2445, 0.1014], ["O", "4e", 0.2835, 0.1828, 0.3337], ["O", "4e", 0.2983, 0.7236, 0.5514], ["O", "4e", 0.3173, 0.624, 0.3649], ["O", "4e", 0.3904, 0.5667, 0.0764], ["O", "4e", 0.4569, 0.5898, 0.6287]], "relaxed_in": "r²SCAN", "starting_structure": "a measured one from the Crystallography Open Database"}, "values": {"optical_gap_by_G₀W₀_and_the_Bethe–Salpeter_equation_in_eV": "4.51 (estimated for the indirect exciton, with the direct one at 4.64 eV)", "energy_of_the_lowest_direct_exciton_by_G₀W₀_and_the_Bethe–Salpeter_equation_in_eV": 4.64, "excess_of_the_least_direct_gap_over_the_band_gap_by_G₀W₀_before_the_exciton_in_eV": 0.13, "binding_energy_of_the_exciton_that_the_optical_gap_counts_in_eV": 0.51, "band_gap_by_G₀W₀_before_the_exciton_in_eV": 5.02, "is_found_to_have_a_dark_or_weak_lowest_exciton_with_no_bright_line_within_0.4_eV_(counted_as_no_if_its_brightness_isn't_calculated)": false}, "notes_on_the_results": {"notes": ["Band gap by G₀W₀: 5.02 eV, indirect, from the zone-boundary point k = (0, 0.5, 0.5) to Γ. The least direct gap is 5.15 eV, at Γ. Here k is in the reciprocal axes of the conventional cell.", "On r²SCAN's bands, all moved by one shift, the equation binds the lowest singlet exciton by 0.52 eV below the least direct gap, with an electronic permittivity of 3.61 in the random-phase approximation, after numerical corrections to the 0.57 and 0.54 eV that meshes of 8 and 12 k-points give. On G₀W₀'s own levels, by a run on a coarse mesh, that becomes 0.51 eV.", "The lowest singlet is dark, with an oscillator strength under 0.0001 per nm³. It sets the optical gap all the same, since it can still absorb a little, by itself or with a phonon. The first bright line lies about 173 meV above it.", "Optical gap: 4.51 eV, with a numerical error of about 0.10 eV. That is an estimate of the indirect exciton's energy. Only the direct exciton is calculated, which lies at 4.64 eV, and the indirect one is taken to be bound as strongly. A compact exciton gains less from an indirect gap, so the real edge may lie somewhat higher. Light makes an indirect exciton only with a phonon, so absorption begins weakly.", "Spin–orbit coupling narrows r²SCAN's gap by 0.27 eV, which isn't included."], "on_the_method": {"caveats": ["Optical gap: 4.51 eV, with a numerical error of about 0.10 eV. That is an estimate of the indirect exciton's energy."], "uncertainty_of_the_calculation": {"optical gap": "0.1 eV"}}}, "run_times": {"this_calculation": ["G₀W₀@r²SCAN quasiparticle energies with their ground state, 5 runs (68 atoms): from 71 s (2 k-points, 2,767 bands, 105 eV screening cutoff) to 12 min (2 k-points, 9,856 bands, 260 eV screening cutoff) on 60 vCPUs (AMD EPYC), summing to 20 min.", "G₀W₀@r²SCAN quasiparticle energies with their ground state (68 atoms, 2 k-points, 2,531 bands, 100 eV screening cutoff): 59 s on 16 vCPUs (AMD EPYC).", "r²SCAN single point with band energies, 3 runs (68 atoms): from 15 s (12 k-points, bands at 3 k-points) to 64 s (40 k-points, bands at 53 k-points) on 16 vCPUs (AMD EPYC), summing to 1.8 min.", "r²SCAN DFPT permittivity and Born charges with their ground state (68 atoms, 12 k-points, 72-point k-mesh for the field's response in a reduced basis): 33 min on 16 vCPUs (Intel Xeon).", "BSE@r²SCAN singlet and triplet excitons with their ground state and RPA screening, 4 runs (68 atoms, 65 valence and 12 conduction bands, 804 empty bands in the screening, 50 eV screening cutoff): from 4.4 min (6 k-points) to 21 min (12 k-points) on 16 vCPUs, summing to 46 min.", "BSE@r²SCAN singlet and triplet excitons with their ground state and RPA screening (68 atoms, 6 k-points, 113 valence and 47 conduction bands, 2,625 empty bands in the screening, 110 eV screening cutoff): 28 min on 32 vCPUs (AMD EPYC).", "BSE@G₀W₀@r²SCAN singlet exciton with its quasiparticle energies and ground state (68 atoms, 8 k-points, 65 valence and 12 conduction bands, 2,275 empty bands in the screening, 100 eV screening cutoff): 69 min on 32 vCPUs (AMD EPYC).", "r²SCAN+SOC single point with band energies (68 atoms, 12 k-points, with a search for the band edges over many further k-points): 2.9 min on 16 vCPUs (Intel Xeon).", "Together these used 95 vCPU-hours."]}}